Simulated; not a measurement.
{"formula": "MgPdIn5", "space_group": "P4/mmm", "property": "optical response and colour of a metal", "method": {"name": "r²SCAN", "program": "dft", "known_error": "In our tests on 21 metals, its reflectance near 633 nm missed the measured one by 4 percentage points in the median, but by 19 to 28 in copper, TiN and AuAl₂, and in an earlier test by 38 in VN."}, "notes": ["The spectrum is that of independent particles, without local fields or spin–orbit coupling. The free electrons' damping isn't calculated, but taken as 0.1 eV. The transitions between bands are smeared by 0.1 eV, and their lifetimes, which would smooth peaks and dips, are left out.", "A reflectance is a flat surface's at normal incidence, and the colour is that of its mirror reflection in daylight. They and ε are means over polarisations. The film is free-standing and has that mean ε, and the sunlight is AM1.5G. The sphere is far smaller than the wavelength, and a value for a range is a mean over photon energy.", "The lowest plasmon is taken as the first energy at which ε₁ rises through zero with an ε₂ under 2, or under 5 if that zero is sharp. The strongest peak of energy loss can lie far higher. Over 8 eV ε₁ often grazes zero, so the plasmon can be many eV wide, and another zero could have counted. Its energy hasn't been tested against measurement."], "structure": {"cell": {"a": 4.648, "c": 7.5}, "sites": [["Mg", "1a", 0, 0, 0], ["Pd", "1b", 0, 0, 0.5], ["In", "1c", 0.5, 0.5, 0], ["In", "4i", 0, 0.5, 0.2914]], "relaxed_in": "r²SCAN", "starting_structure": "a guess, made by putting other elements into a known structure and scaling its cell"}, "values": {"unscreened_plasma_energy_of_free_electrons_eV": 7.03, "least_unscreened_plasma_energy_over_polarisations_eV": 6.7, "polarisation_of_plasmon_and_onset": "none, as they are those of the mean ε", "lowest_plasmon_eV": 11.61, "interband_onset_eV": null, "reflectance_percent": {"450 nm": 80, "550 nm": 84, "633 nm": 84, "650 nm": 83}, "permittivity_at_633_nm": {"ε1": -34, "ε2": 22}, "interband_ε2": {"0.5 eV": 135, "0.75 eV": 92, "1 eV": 61, "1.25 eV": 40, "1.5 eV": 37, "2 eV": 20, "3 eV": 7.4, "5 eV": 2.8}, "plasmonic_quality_−ε1/ε2_at_633_nm": 1.5, "colour_CIELAB": {"L*": 93, "a*": -1, "b*": 3, "C*": 3}, "sunlight_absorbed_by_an_opaque_piece_percent": 17, "daylight_through_a_10_nm_film_percent": 17, "width_of_hyperbolic_range_eV": 0.0, "absorption_of_a_small_sphere_in_water_um2_per_um3": {"400 to 700 nm": 8.2, "700 to 1350 nm": 2.0}, "mean_interband_ε2_from_800_to_2500_nm": 68}, "ground_state": {"method": "r²SCAN", "program": "dft", "energy_above_hull_meV_per_atom": 57, "magnetic_order": "none"}, "notes_on_the_results": {"notes": ["The free electrons' plasma energy is 7.03 eV (7.2 across c and 6.7 along c). With the transitions between bands, the lowest plasmon lies at 11.61 eV, where the mean ε₁ rises through zero and ε₂, with the free electrons' part, is 0.38.", "The mean ε₂ of the transitions between bands is already over 1 at 0.3 eV, the lowest energy that is looked at, so no onset is given. A clear window, in which it stays under 1 just above the plasmon, is looked for only where the plasmon lies under 5 eV.", "The absorption of a small sphere of it in water has no strong, clear peak between 0.5 and 5 eV, but rises to 149 μm² per μm³ by 5 eV. The sphere's plasmon needs ε₁ near −3.5 and a small ε₂."]}, "run_times": {"this_property": ["r²SCAN single point with independent-particle optics (7 atoms, 384 k-points, 192-point k-mesh for the optics, 100 bands, k·p interpolation between the k-points): 60 s on 4 vCPUs (AMD EPYC)."]}}